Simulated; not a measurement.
{"formula": "ZrTi2Co", "space_group": "P4/mmm", "property": "Bader charges", "method": {"name": "r²SCAN, with Bader's analysis of the density", "program": "our DFT code", "known_error": "In our tests on over 100 crystals, our DFT code's and VASP's mean charges of an element differed by 0.01 e in the median, and by about 0.3 e at most, in perchlorates, where our DFT code's match a calculation with all the electrons."}, "notes": ["A Bader charge is not an oxidation state: in a salt it's usually smaller, and in an alloy it also counts how the atoms share the space.", "Our own script averages the atoms' charges, and gives any maximum of the density on a bond between two like atoms of a non-metal or metalloid to those atoms.", "Electrons between the atoms, as in an electride, count as an atom's unless the density has a maximum there.", "The remaining notes are on the crystal's structure and ground state.", "r²SCAN puts the magnetic metals Cr, Fe and Co too low in energy beside many of their compounds, so one that has been made can seem unstable, most of all where that element is among its competing phases.", "r²SCAN can give a metal moments that are too large, or that the real one lacks, and can choose the wrong order."], "caution": "The crystal's structure or ground state is in some doubt; see the notes after the results.", "values": {"mean_charges_e": {"Zr": -0.05, "Ti": 0.79, "Co": -1.52}, "mean_basin_volumes_Å3": {"Zr": 21.2, "Ti": 13.2, "Co": 18.8}}, "structure": {"cell": {"a": 3.051, "c": 7.129}, "sites": [["Zr", "1a", 0, 0, 0], ["Ti", "2h", 0.5, 0.5, 0.2948], ["Co", "1b", 0, 0, 0.5]], "relaxed_in": "r²SCAN", "starting_structure": "a calculated one from the Alexandria database"}, "ground_state": {"method": "r²SCAN", "program": "our DFT code", "energy_above_hull_meV_per_atom": 65, "magnetic_order": "ferromagnetic", "kind_of_order_is_decided_in_this_method": false}, "repeats": [{"of": "Bader's analysis", "report": ["The program critic2 divided VASP's r²SCAN density of our DFT code's structure among the atoms by Bader's method.", "Bader charges, in e, as each element's mean: Zr −0.08, Ti +0.78 and Co −1.48."]}], "notes_on_the_results": {"notes": ["The remaining notes are on the crystal's structure and ground state.", "Another structure of this formula, one from OQMD in space group Cmcm, lies 20 meV per atom below the crystal.", "The magnetic order is undecided, since the lowest states are too close to rank with confidence."]}, "run_times": {"this_property": ["Our DFT code, r²SCAN single point with Bader charges (4 atoms, 3,072 k-points, spin-polarised): 55 s on 4 vCPUs (AMD EPYC)."]}}